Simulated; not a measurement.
{"formula": "Bi2ZnFeO6", "space_group": "R3", "property": "relaxed structure and formation energy", "method": {"name": "r²SCAN+U (U = 2.5 eV on Fe)", "program": "dft", "known_error": "On oxides and halides with a U in our tests, it missed measured formation enthalpies by 0.03 eV per atom and volumes by 1% on average. Its competing phases and elements may have used one too. Put on one zero, their energies agreed within 0.13 meV per atom in nine of ten, but about one magnetic run in fifty ended in another state."}, "notes": ["A learned potential took the relaxation's first steps, and DFT finished it. No distortion of lower symmetry was looked for, except any that an order of spins or orbitals brings, so the crystal may be unstable against one.", "The values with spin–orbit coupling rest on a further run, with no atom moved and the spins started along c. All the others leave it out. In our tests on four compounds of Pb, formation energies lay 0.12 eV per atom below measured enthalpies on average without the coupling, and 0.03 below with it.", "The hull is built from a list of measured and predicted phases of these elements, in the same method. Most of those were relaxed by a learned potential and then loosely by DFT, which in a few left the potential's cell as it was.", "The energies of the metals with a U, and of O₂, F₂ and Cl₂, each have a shift that is fitted to measured formation enthalpies.", "A label such as Bi1 counts that element's sites, in the structure's order.", "The formation energy is relative to rhombohedral Bi, hcp Zn, Fe's fitted energy and O₂'s fitted energy.", "Our list of phases has no other structure of this formula, so none was compared.", "Its gap is called direct or indirect in the zone of the magnetic cell, which is twice as large as the crystal's primitive cell and folds its bands.", "In our tests on oxides, the gap in r²SCAN with a U missed measured ones by 0.5 eV on average, and was about as often too wide as too narrow.", "r²SCAN+U can choose the wrong magnetic order, or give one to a crystal that really has none."], "caution": "Some of these results are doubtful; see the notes after them.", "values": {"formation_energy_eV_per_atom": -1.39, "energy_above_hull_meV_per_atom": 88, "band_gap_eV": 0.26, "gap_is_direct": false, "least_direct_gap_eV": 0.45, "density_g_per_cm3": 8.31, "volume_Å3_per_atom": 12.69, "magnetic_order": "antiferromagnetic", "kind_of_order_is_decided_in_this_method": false, "net_moment_μB_per_formula_unit": 0.0, "formation_energy_with_spin_orbit_eV_per_atom": -1.294, "band_gap_with_spin_orbit_eV": 0.26, "dimensions_of_bonding": 3, "is_polar": true, "nearest_neighbours_Å": {"Fe–O": 1.96, "Zn–O": 2.04, "Bi–O": 2.24}, "neighbours": {"Bi1": "6 O (3 at 2.24 and 3 at 2.31 Å)", "Bi2": "6 O (3 at 2.33 and 3 at 2.42 Å)", "Zn": "6 O (3 at 2.04 and 3 at 2.23 Å) [ZnO₆ octahedron, angles 77 to 104°]", "Fe": "6 O (3 at 1.96 and 3 at 2.14 Å) [FeO₆ octahedron, angles 80 to 101°]", "O1": "1 Zn at 2.04 Å, 1 Fe at 2.14 Å and 2 Bi at 2.31 and 2.33 Å", "O2": "1 Fe at 1.96 Å, 1 Zn at 2.23 Å and 2 Bi at 2.24 and 2.42 Å"}, "shortest_distances_of_other_pairs_Å": {"Bi–Zn": 3.11, "Bi–Fe": 3.14, "Bi–Bi": 3.93, "Zn–Fe": 3.95}, "lowest_mixture_of_other_formulas": [{"formula": "Bi4O7", "space_group": "P-1", "share_of_atoms": 0.55, "formation_energy_eV_per_atom": -1.291, "structure_is_from": "the Materials Project"}, {"formula": "ZnFe2O4", "space_group": "Fd-3m", "share_of_atoms": 0.35, "formation_energy_eV_per_atom": -1.705, "structure_is_from": "the Materials Project"}, {"formula": "ZnO", "space_group": "P6_3mc", "share_of_atoms": 0.1, "formation_energy_eV_per_atom": -1.71, "structure_is_from": "the Materials Project"}], "energy_above_that_mixture_meV_per_atom": 88}, "structure": {"cell": {"a": 5.564, "c": 14.193}, "sites": [["Bi", "3a", 0, 0, 0], ["Bi", "3a", 0, 0, 0.4926], ["Zn", "3a", 0, 0, 0.2193], ["Fe", "3a", 0, 0, 0.7141], ["O", "9b", 0.0723, 0.7097, 0.2794], ["O", "9b", 0.0902, 0.3484, 0.7766]], "relaxed_in": "r²SCAN+U (U = 2.5 eV on Fe)", "before_relaxation": {"source": "a calculated one from the Alexandria database", "space_group": "R3", "cell": {"a": 5.616, "c": 14.51}, "sites": [["Bi", "3a", 0, 0, 0], ["Bi", "3a", 0, 0, 0.4912], ["Zn", "3a", 0, 0, 0.2187], ["Fe", "3a", 0, 0, 0.7096], ["O", "9b", 0.0682, 0.7049, 0.2778], ["O", "9b", 0.0811, 0.3453, 0.7733]]}}, "notes_on_the_results": {"notes": ["Through its 6 O, Bi1 shares a face with 1 Zn, edges with 3 Fe, and corners with 6 Bi (Bi–O–Bi 115 to 122°) and 3 Zn. Through its 6 O, Bi2 shares a face with 1 Fe, edges with 3 Zn, and corners with 6 Bi (Bi–O–Bi 115 to 122°) and 3 Fe. Through its 6 O, Zn shares a face with 1 Bi, edges with 3 Bi, and corners with 3 Bi and 6 Fe. Through its 6 O, Fe shares a face with 1 Bi, edges with 3 Bi, and corners with 3 Bi and 6 Zn.", "The magnetic order is undecided, since the states that were compared may fill their orbitals differently.", "In its magnetic order, a distortion strains the crystal by up to 0.5% and shifts atoms by up to 0.02 Å, which is averaged out in the structure that is given. Before that averaging, Fe has 6 O at 1.95 to 2.17 Å.", "Occupations of the d shells' natural orbitals, out of 1 for each spin, with U = 2.5 eV on Fe: Fe, majority 1.00 × 3, 0.99 × 2 and minority 0.26, 0.25, 0.11 × 2, 0.10.", "The electrons with a U may settle in several states, and this is the lowest that a search found in this cell.", "Spin–orbit coupling changes the gap by at most a third, and on average narrows the direct gaps by under a third of the least one, so the bands are taken not to be inverted by it."]}, "run_times": {"relaxation_and_ground_state": ["The learned potential PET-OMat, first guess at the structure, which DFT may not use (10 atoms): 6 s on 4 vCPUs (AMD EPYC).", "r²SCAN+U single point, 9 runs: from 12 s (10 atoms, 4×4×4 k-mesh, spin-polarised) to 23 s (20 atoms, 24 k-points, spin-polarised, light settings) on 4 vCPUs (AMD EPYC), summing to 2.5 min.", "r²SCAN+U single point, 8 runs (spin-polarised): from 13 s (20 atoms, 81 k-points, light settings) to 74 s (20 atoms, 200 k-points) on 16 vCPUs (AMD EPYC), summing to 4.3 min.", "r²SCAN+U search for the lowest filling of the orbitals, 2 runs (spin-polarised, light settings): 10 s (10 atoms, 25 k-points) and 25 s (20 atoms, 12 k-points) on 4 vCPUs (AMD EPYC).", "r²SCAN+U relaxation, 4 runs (spin-polarised): from 16 s (10 atoms, 7×7×7 k-mesh, 2 steps) to 65 s (20 atoms, 90 k-points, 7 steps) on 16 vCPUs (AMD EPYC), summing to 2.4 min.", "r²SCAN+U single point with band energies, 4 runs (20 atoms, spin-polarised): from 23 s (60 k-points, bands at 16 k-points) to 1.8 min (200 k-points, bands at 285 k-points) on 16 vCPUs (AMD EPYC), summing to 4.0 min.", "r²SCAN+U+SOC single point with band energies, 2 runs (20 atoms, 60 k-points): 5.5 min (bands at 16 k-points) and 33 min (with a search for the band edges over many further k-points) on 16 vCPUs (AMD EPYC).", "Together these used 13 vCPU-hours."]}}